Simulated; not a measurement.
{"formula": "TiSiS", "space_group": "P4/nmm", "property": "orbital make-up of the electronic states", "method": {"name": "r²SCAN, with Löwdin's projections of the states", "program": "our DFT code", "known_error": "In our tests on 61 crystals, our DFT code and VASP agreed within 0.05 eV on a centre and 1 point on a share nine times in ten, but another choice of orbitals often changes a share by 10 to 60% of itself, and typically moves a centre by 0.1 eV, or by 0.3 for an early metal's d and 0.7 for a metal's p."}, "notes": ["Our DFT code projects the states on free atoms' orbitals, made orthogonal by Löwdin's method, and our own script averages over energy, so counts and shares are approximate.", "A shell's centre is the mean energy of the middle 80% of its filled states, over all its element's atoms, and its marks are the means around their 10% and 90% points. Its count includes its share of the bonds, so a formally empty shell has one too.", "Energies are from the Fermi level, and states are counted down to −17 eV. A shell may have gaps between its marks, so its centre is a mean and needn't be a level. Weight in a distant band can pull a mark far out, and the centre too.", "Densities of states are of both spins, and are converged to about 5%, except beside narrow peaks and in dips. Those at the Fermi level are averaged over about 0.1 eV, so beside a steep edge they take in its tail.", "The rest of the states lies in shells that aren't named, such as most elements' outer s, or in no orbital, as between the atoms. Most metals' empty p shells aren't projected on, so their neighbours' counts and shares take in part of that weight."], "values": {"filled_shells": {"Ti 3d": {"electrons_per_atom": 2.9, "centre_eV": -2.92, "lower_mark_eV": -7.4, "upper_mark_eV": -0.8}, "Si 3p": {"electrons_per_atom": 2.9, "centre_eV": null, "lower_mark_eV": null, "upper_mark_eV": -1.5}, "S 3p": {"electrons_per_atom": 4.6, "centre_eV": -4.44, "lower_mark_eV": -6.6, "upper_mark_eV": -2.1}}, "states_at_the_fermi_level_per_eV_per_atom": 0.22, "mean_states_per_eV_per_atom_in_ranges_from_the_fermi_level": {"−1.5 to 0 eV": 0.27, "−0.3 to 0 eV": 0.2, "0 to 0.3 eV": 0.3, "0 to 1.5 eV": 0.62}, "shares_at_the_fermi_level_percent": {"Ti 3d": 78, "Si 3p": 9, "S 3p": 6, "the rest": 7}, "states_at_the_fermi_level_per_eV_per_atom_of_its_element": {"Ti 3d": 0.52, "Si 3p": 0.056, "S 3p": 0.043}}, "structure": {"origin_choice": 2, "cell": {"a": 3.415, "c": 7.655}, "sites": [["Ti", "2c", 0.25, 0.25, 0.2691], ["Si", "2a", 0.75, 0.25, 0], ["S", "2c", 0.25, 0.25, 0.6219]], "relaxed_in": "r²SCAN", "starting_structure": "a calculated one from the Alexandria database"}, "ground_state": {"method": "r²SCAN", "program": "our DFT code", "energy_above_hull_meV_per_atom": 40, "magnetic_order": "none"}, "notes_on_the_results": {"notes": ["Part of Si 3p lies far down, among the s bands, which pull its lower mark down to −10.1 eV, and can pull its centre too, which comes out at −4.52 eV, so neither is given as a value.", "Within 1.5 eV of the Fermi level the density of states, per eV and atom and averaged over about 0.1 eV, is highest (1.34) at the upper end of that range. Within 1.5 eV of the Fermi level it is lowest (0.15) at −0.05 eV."]}, "run_times": {"this_property": ["Our DFT code, r²SCAN single point with density of states (6 atoms, 500 k-points, 3,249-point k-mesh for the density of states): 18 s on 4 vCPUs (AMD EPYC)."]}}